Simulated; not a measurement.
{"formula": "BaSr2IrO6", "space_group": "P2_1/c", "property": "magnetic ordering temperature, exchange couplings and magnons", "method": {"name": "r²SCAN fit to collinear orders' energies, with a classical Monte Carlo", "program": "The DFT code and UppASD 6.0.2", "known_error": "On insulators in our tests, it came within a quarter of the measured ordering temperature for 8 of 17, and was mostly too high."}, "notes": ["The couplings are from the energies of collinear orders, with the relaxed crystal held. 17 runs were made, in cells of up to 40 atoms. The k-meshes have 16 to 36 points.", "The magnons are from linear spin-wave theory without anisotropy.", "The Curie–Weiss temperature is much rougher than an ordering temperature, and can have the wrong sign where couplings compete.", "A coupling's neighbours are the number of such pairs that an atom of its first site has, on average.", "With the same couplings, quantum spins S would have mean-field and Curie–Weiss temperatures (S + 1)/S times as large as these classical ones.", "The values leave out spin–orbit coupling.", "The remaining notes are on the crystal's structure and ground state.", "With spin–orbit coupling a gap in r²SCAN is usually too narrow, so it needn't be nearer the real one than the gap without.", "The magnetic orders were compared without spin–orbit coupling, which is strong on Ir, and can change which is lowest.", "r²SCAN can choose the wrong magnetic order, or give one to a crystal that really has none."], "caution": "Some of these results are doubtful; see the notes after them.", "values": {"neel_temperature_K": 38, "mean_field_temperature_K": 57, "curie_weiss_temperature_K": -109, "model_keeps_the_order": true, "magnon_bandwidth_meV": 14, "fastest_magnon_speed_km_per_s": 11, "slowest_magnon_speed_km_per_s": 4.1, "mean_spins_with_what_they_induce_μB": {"Ir": 3.0}, "chief_couplings": [{"pair": "Ir–Ir", "distance_Å": 5.84, "neighbours": 2, "spins": "opposed", "J_meV": -3.51}, {"pair": "Ir–Ir", "distance_Å": 6.02, "neighbours": 4, "spins": "parallel", "J_meV": -1.04}, {"pair": "Ir–Ir", "distance_Å": 6.07, "neighbours": 4, "spins": "opposed", "J_meV": -2.65}, {"pair": "Ir–Ir", "distance_Å": 6.31, "neighbours": 2, "spins": "parallel", "J_meV": -1.3}, {"pair": "Ir–Ir", "distance_Å": 8.49, "neighbours": 2, "spins": "opposed", "J_meV": -0.48}, {"pair": "Ir–Ir", "distance_Å": 8.6, "neighbours": 2, "spins": "opposed", "J_meV": -1.44}]}, "structure": {"cell": {"a": 5.839, "b": 6.31, "c": 10.243, "beta": 123.99}, "sites": [["Ba", "2a", 0, 0, 0], ["Sr", "4e", 0.2205, 0.0475, 0.7345], ["Ir", "2d", 0.5, 0, 0.5], ["O", "4e", 0.1901, 0.1605, 0.4661], ["O", "4e", 0.2609, 0.7487, 0.9114], ["O", "4e", 0.4075, 0.0814, 0.2931]], "relaxed_in": "r²SCAN", "starting_structure": "a calculated one from the Alexandria database"}, "ground_state": {"method": "r²SCAN", "program": "dft", "energy_above_hull_meV_per_atom": 89, "magnetic_order": "antiferromagnetic"}, "notes_on_the_results": {"notes": ["They are fitted to E = −Σ J e·e over pairs of unit vectors, so a positive J favours parallel spins. There are 6 couplings, out to 8.6 Å, which take in those of longer bonds. The fit has no separate term for one bond within that reach, at 8.60 Å, so its coupling is either missing or taken in by others. The fit misses the energies by 0.12 meV per spin, where those energies span 22 meV per spin.", "All of one atom's couplings add up to: Ir +14.7 meV. In such a sum each counts as positive where it favours this order. In the model, parallel spins lie 21 meV per spin above this order, with the structure held.", "In the model this order is stable against every small turn, so no spiral, canting or other order lies lower.", "Couplings that oppose this order cancel 32% of those that favour it. The Monte Carlo's figure is sensitive to errors in that share.", "The remaining notes are on the crystal's structure and ground state.", "The ground state's band edges weren't searched for again with spin–orbit coupling, so its gap with that may be too wide.", "Without a U, the gap in r²SCAN of a compound with moments on an open d shell can be several times too narrow."]}, "run_times": {"this_property": ["r²SCAN single point, 16 runs (spin-polarised): from 12 s (20 atoms, 36 k-points) to 22 s (40 atoms, 16 k-points) on 16 vCPUs (AMD EPYC), summing to 4.5 min.", "r²SCAN single point (20 atoms, 36 k-points, spin-polarised): 25 s on 4 vCPUs (AMD EPYC).", "UppASD, classical Heisenberg Monte Carlo temperature scan with the model's ground state and spin waves (4 spins and 32 couplings per cell, supercells of some thousands of spins): 20 s on 16 vCPUs (AMD EPYC).", "Together these used 78 vCPU-minutes."]}}